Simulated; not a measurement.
{"reaction": "[TaO(OH)₃(H₂O)₂] + C₁₀H₁₆N₂O₈ ⇌ [Ta(C₁₀H₁₂N₂O₈)(OH)(H₂O)] + 4 H₂O", "what": "Exchange of hydroxide, oxide or water for C₁₀H₁₆N₂O₈, to give Ta(V) with 1 × ethylenediaminetetraacetate, at a net charge of 0", "ligand": {"name": "ethylenediaminetetraacetate", "as_a_neutral_molecule": "C₁₀H₁₆N₂O₈", "SMILES_without_its_movable_protons,_and_with_its_donors_numbered": "[O-:3]C(=[O:7])C[N:1](CC([O-:4])=[O:8])CC[N:2](CC([O-:5])=[O:9])CC([O-:6])=[O:10]"}, "about": "An equilibrium in water at 25 °C and infinite dilution, of the sort that decides what wet etches, cleans and polishes dissolve and keep in solution. A complex here has one central atom, and is given in its lowest form found, with whatever number of bound waters that has. Ions and ligands are crossed to fill series, so many of these species would really precipitate, polymerise or react further, or form too slowly to be seen, and none of that is considered.", "series": ["Exchange of hydroxide, oxide or water for C₁₀H₁₆N₂O₈, to give M(V) with 1 × ethylenediaminetetraacetate, at a net charge of 0", "Exchange of hydroxide, oxide or water for L, with a charge of 0, to give Ta(V) with 1 × L, at a net charge of 0", "Exchange of hydroxide, oxide or water for C₁₀H₁₆N₂O₈, to give Ta(V) with n × ethylenediaminetetraacetate, at a net charge of 0", "Exchange of hydroxide, oxide or water for C₁₀H₁₆N₂O₈, to give Ta(V) with 1 × ethylenediaminetetraacetate, at a net charge of q"], "method": {"solvent": "There are two models of the water, both inside a continuum. The fuller one gives each solute 12 explicit outer waters, beyond any that are bound to its centre. The other has no outer waters. The continuum has no hydrogen bonds, and hydrates small or highly charged ions too weakly, so without outer waters a reaction that neutralises charge is often too favourable by many powers of ten.", "structures": "The learned potential OrbMol-v2, with a cheap continuum and corrections from DFT, searched the number of bound waters, the donors, the protons' places, the shape and the conformation. The lowest forms were then relaxed in B3LYP-D4 by PySCF, in C-PCM water with SMD's radii, with def2-SVP on H to F, def2-TZVP on heavier atoms (less the main groups' f functions), and diffuse functions on N, chalcogens and halogens. They were ranked by their free energy in ωB97M-V, the main method, less 8 kJ/mol for each bound water, which is our estimate of its gain from outer waters. The lowest was given outer waters, as were any close second and any likely form with one or two more bound waters, which may last only among outer ones. The lowest of those was then taken, by that method and the potential's vibrations, or by DFT's own where those were in doubt. It's used in every method. The model with no outer waters uses the form from which that cluster was begun, which needn't be its own lowest. Except under its clusters, a species is described below as it is with no outer waters.", "outer_waters": "The learned potential searched about 250 arrangements of the outer waters on that form, and B3LYP-D4 relaxed the whole of the likeliest cluster in which the solute keeps its protons and ligands. Its vibrations are from one-sided differences of DFT's forces, less the potential's estimate of their anharmonic error. A solute X has the chemical potential of X(H₂O)₁₂, less that of (H₂O)₁₂ at a twelfth of the liquid's concentration. One minimum so stands for the liquid's many arrangements. Bound waters may come off as it relaxes, which leaves more than 12 outer ones, and those further ones are subtracted at water's own chemical potential. The solute's conformation isn't searched again among the waters, so it may keep an inner hydrogen bond that they would really open. A free ligand, or an ion with only water's ligands, usually has the mean of two or three independent searches. Any CCSD(T) value with outer waters is ωB97M-V's, plus what CCSD(T) changes in the reaction without them, in which each proton is for this counted as H₃O⁺ less H₂O. There is none if a species has another form among the waters.", "free_energies": "All methods share the terms for nuclear motion: a rigid rotor with B3LYP-D4's unscaled harmonic vibrations, from differences of its forces, with Grimme's free-rotor entropy for modes under about 100 cm⁻¹. Small imaginary wavenumbers, which waters' nearly free turns often give, count as real. The terms include the spin's multiplicity and the symmetry number, which for a complex and its clusters is that of its donors on the nearest ideal polyhedron, halved if it's chiral and its ligand isn't. A linear complex has the whole molecule's, if that is larger. Other forms, conformers and orbital degeneracy aren't counted. Solutes are at 1 mol/L, and water is the pure liquid.", "stand_ins": "So it searched again, with a closed-shell element standing in for the centre, for the outer waters of [TaO(OH)₃(H₂O)₂], and for the outer waters of [Ta(C₁₀H₁₂N₂O₈)(OH)(H₂O)]. DFT relaxed both results with the real element, and the second was taken if it was clearly lower or a new form.", "open_forms": "Where one of the free ligand's lowest forms was closed by a hydrogen bond from an acidic OH, its open conformers were searched too, and the lowest was also given outer waters, unless it lay far higher.", "energies": "Final energies are single points by PySCF, in the def2-TZVPD basis with density fitting, in SMD's continuum of water at 25 °C, with SMD18's radii for Br and I and at least 2 Å for each metal. Elements past Kr have def2's scalar-relativistic core potentials, and there is no other relativity, no spin–orbit coupling and no counterpoise correction. The second continuum is C-PCM, with 1.2 times the van der Waals radii (1.32 Å for H, and at least 2.4 Å for metals) and no surface tensions. The values in a vacuum are on the same structures. There most ions with two or more negative charges don't bind their last electrons, which only the basis holds in.", "water": "With outer waters, a water molecule's chemical potential is the step from (H₂O)₁₂ to (H₂O)₁₃, by the means of about 16 searches of each. Without them, it's that of one molecule in the continuum, at 55.34 mol/L.", "properties": "Charges, spins and Wiberg's bond orders are of ωB97M-V's orbitals in SMD, in intrinsic atomic orbitals that are built on the free atoms' Hartree–Fock orbitals. The frontier levels are that calculation's too, where the lowest empty one is often a diffuse state, and the dipole is about the centre of mass.", "tests": "Of 464 species that were searched again with twice the starts, 13 came out over 14 kJ/mol lower with outer waters, which is 2.5 powers of ten in a constant, and 13 as much higher. The largest fall was 25 kJ/mol. Of 925 searches of outer waters on ions that had several, 1 ended over 25 kJ/mol above their middle one, or the lower of two. Such a stray is left out, but wouldn't be noticed in a complex with a ligand, which nearly always has only one. In 189 reactions with no outer waters, ωB97M-V/def2-QZVPPD was 2.9 kJ/mol from the main method on average (4.2% of their free energies' mean size). In 189 reactions with no outer waters, ωB97M-V by Psi4 was 0.9 kJ/mol from the main method on average (1.3% of their free energies' mean size).", "runs": "The runs below include those on rival forms, whose warnings needn't apply to the forms that are used."}, "results": [{"model": "with 12 outer waters", "equation": "[TaO(OH)₃(H₂O)₂] + C₁₀H₁₆N₂O₈ ⇌ [Ta(C₁₀H₁₂N₂O₈)(OH)(H₂O)] + 4 H₂O", "known_error": "We found too few measured constants of this sort to check it. As a rough guide, this is the check of our binding constants. Against 553 binding constants that were measured, or follow from measured constants, ωB97M-V's values with 12 outer waters were 2.5 powers of ten off on average (50% of their mean size), with a mean error of +1.8.", "scatter": "Independent searches of one solute's outer waters scatter by about 6 kJ/mol, which here is a standard deviation of about 1.4 in the value.", "log₁₀ K of exchange": {"ωB97M-V": 14.1, "PBE0-D3(BJ)": 14.6, "r²SCAN-D4": 11.9}, "agreement": "The 3 methods agree in sign, and span 2.7, or 19% of ωB97M-V's value. They share the structures and the model of the water, whose errors aren't in that spread."}, {"model": "with no outer waters", "equation": "[TaO(OH)₃(H₂O)₂] + C₁₀H₁₆N₂O₈ ⇌ [Ta(C₁₀H₁₂N₂O₈)(OH)(H₂O)] + 4 H₂O", "known_error": "We found too few measured constants of this sort to check it. As a rough guide, this is the check of our binding constants. Against 553 binding constants that were measured, or follow from measured constants, ωB97M-V's values with no outer waters were 9.3 powers of ten off on average (185% of their mean size), with a mean error of +9.3.", "log₁₀ K of exchange": {"ωB97M-V": 20.7, "PBE0-D3(BJ)": 19.8, "r²SCAN-D4": 17.6, "LC-ωPBE-D3(BJ)": 22.6}, "agreement": "The 4 methods agree in sign, and span 5.0, or 24% of ωB97M-V's value. They share the structures and the model of the water, whose errors aren't in that spread.", "in_another_continuum": {"ωB97M-V in C-PCM": 25.8}}], "free_energy's_parts_kJ_per_mol": {"ωB97M-V energy in a vacuum": -252.3, "ωB97M-V SMD solvation": 194.8, "B3LYP-D4 nuclear motion, with spin and symmetry": -60.8, "total with no outer waters": -118.3, "ωB97M-V change to the model with outer waters": 37.6, "total with 12 outer waters": -80.7}, "species": [{"species": "[TaO(OH)₃(H₂O)₂]", "spin": "singlet", "coordination_number": 6, "shape": "distorted octahedral", "opposite_each_other": ["H₂O and O", "H₂O and OH", "OH and OH"], "bonds_to_the_centre": [{"donor": "O", "B3LYP-D4_lengths_Å": [1.771], "ωB97M-V_bond_orders": [1.7]}, {"donor": "OH", "B3LYP-D4_lengths_Å": [1.96, 1.98, 1.981], "ωB97M-V_bond_orders": [0.83, 0.78, 0.77]}, {"donor": "H₂O", "B3LYP-D4_lengths_Å": [2.268, 2.445], "ωB97M-V_bond_orders": [0.3, 0.19]}], "ωB97M-V_charges_e": {"Ta": 1.89, "OH, on average": -0.46, "H₂O, on average": 0.16, "O": -0.81}, "most_positive_proton": {"on": "O", "ωB97M-V_charge_e": 0.441, "B3LYP-D4_bond_length_Å": 0.971}, "ωB97M-V_levels_eV": {"highest filled": -10.552, "lowest empty": 0.612}, "ωB97M-V_dipole_D": 18.75, "ωB97M-V_SMD_solvation_energy_kJ_per_mol": -246.6, "B3LYP-D4_zero_point_energy_kJ_per_mol": 237.2, "symmetry_number": 1, "searched": {"relaxations by the learned potential": 264, "constitutions ranked by DFT": 14, "forms that DFT began to relax": 7}, "other_forms": [{"form": "[Ta(OH)₅(H₂O)]", "spin": "singlet", "shape": "octahedral", "donors": {"OH": 5, "H₂O": 1}, "free_energy_above_it_with_no_outer_waters_kJ_per_mol": {"ωB97M-V": -6.3, "PBE0-D3(BJ)": -4.6, "r²SCAN-D4": -7.1, "LC-ωPBE-D3(BJ)": -8.1}}, {"form": "[Ta(OH)₅]", "spin": "singlet", "shape": "trigonal bipyramidal", "donors": {"OH": 5}, "free_energy_above_it_with_no_outer_waters_kJ_per_mol": {"ωB97M-V": 4.1, "PBE0-D3(BJ)": -0.4, "r²SCAN-D4": 3.8, "LC-ωPBE-D3(BJ)": -0.5}}], "forms_compared_with_outer_waters": {"about": "Each is from its own search, and as DFT left it. Their free energies are by ωB97M-V and the learned potential's vibrations, and are unsure by about 10 kJ/mol. ", "forms": [{"form": "[TaO(OH)₃(H₂O)₂]", "spin": "singlet", "shape": "octahedral", "donors": {"OH": 3, "H₂O": 2, "O": 1}, "free_energy_kJ_per_mol": 0}, {"form": "[Ta(OH)₅(H₂O)]", "spin": "singlet", "shape": "octahedral", "donors": {"OH": 5, "H₂O": 1}, "free_energy_kJ_per_mol": 1}]}, "its_clusters_with_outer_waters": [{"hydrogen_bonds_given_to_the_outer_waters": 6, "hydrogen_bonds_taken_from_them": 4, "ωB97M-V_charge_on_them_e": 0.1, "B3LYP-D4_bonds_to_the_centre_Å": {"O": [1.796], "OH": [1.96, 1.962, 2.007], "H₂O": [2.196, 2.381]}, "ωB97M-V_chemical_potential_less_that_with_no_outer_waters_kJ_per_mol": -24.8}, {"hydrogen_bonds_given_to_the_outer_waters": 7, "hydrogen_bonds_taken_from_them": 6, "ωB97M-V_charge_on_them_e": 0.1, "B3LYP-D4_bonds_to_the_centre_Å": {"O": [1.787], "OH": [1.928, 1.988, 2.009], "H₂O": [2.242, 2.423]}, "ωB97M-V_chemical_potential_less_that_with_no_outer_waters_kJ_per_mol": -14.5}]}, {"species": "C₁₀H₁₆N₂O₈", "spin": "singlet", "the_ligands'_movable_protons_are_on": {"carboxyl O": 2, "amine N": 2}, "most_positive_proton": {"on": "O", "ωB97M-V_charge_e": 0.439, "B3LYP-D4_bond_length_Å": 0.977}, "ωB97M-V_most_negative_donor's_charge_e": -0.73, "ωB97M-V_levels_eV": {"highest filled": -10.02, "lowest empty": 0.811}, "ωB97M-V_dipole_D": 15.64, "ωB97M-V_SMD_solvation_energy_kJ_per_mol": -289.6, "B3LYP-D4_zero_point_energy_kJ_per_mol": 751.2, "symmetry_number": 1, "searched": {"relaxations by the learned potential": 1056, "constitutions ranked by DFT": 9, "forms that DFT began to relax": 18}, "other_forms": [{"form": "C₁₀H₁₆N₂O₈", "spin": "singlet", "the_ligands'_movable_protons_are_on": {"carboxyl O": 2, "amine N": 2}, "conformation": "closed by a hydrogen bond from an acidic OH to another of its oxygens", "free_energy_above_it_with_no_outer_waters_kJ_per_mol": {"ωB97M-V": 3.5, "PBE0-D3(BJ)": -7.3, "r²SCAN-D4": -4.8, "LC-ωPBE-D3(BJ)": -1.3}}], "forms_compared_with_outer_waters": {"about": "Each is from its own search, and as DFT left it. Their free energies are by ωB97M-V and the learned potential's vibrations, and are unsure by about 10 kJ/mol. ", "forms": [{"form": "C₁₀H₁₆N₂O₈", "spin": "singlet", "the_ligands'_movable_protons_are_on": {"carboxyl O": 2, "amine N": 2}, "free_energy_kJ_per_mol": 0}, {"form": "C₁₀H₁₆N₂O₈", "spin": "singlet", "the_ligands'_movable_protons_are_on": {"carboxyl O": 2, "amine N": 2}, "conformation": "closed by a hydrogen bond from an acidic OH to another of its oxygens", "free_energy_kJ_per_mol": 19}]}, "its_clusters_with_outer_waters": [{"hydrogen_bonds_given_to_the_outer_waters": 2, "hydrogen_bonds_taken_from_them": 9, "ωB97M-V_charge_on_them_e": -0.26, "ωB97M-V_chemical_potential_less_that_with_no_outer_waters_kJ_per_mol": -24.2}, {"hydrogen_bonds_given_to_the_outer_waters": 2, "hydrogen_bonds_taken_from_them": 7, "ωB97M-V_charge_on_them_e": -0.16, "ωB97M-V_chemical_potential_less_that_with_no_outer_waters_kJ_per_mol": -21.1}, {"hydrogen_bonds_given_to_the_outer_waters": 2, "hydrogen_bonds_taken_from_them": 6, "ωB97M-V_charge_on_them_e": -0.12, "ωB97M-V_chemical_potential_less_that_with_no_outer_waters_kJ_per_mol": -29.5}]}, {"species": "[Ta(C₁₀H₁₂N₂O₈)(OH)(H₂O)]", "spin": "singlet", "coordination_number": 8, "shape": "square antiprismatic", "bonds_to_the_centre": [{"donor": "carboxyl O of C₁₀H₁₂N₂O₈", "B3LYP-D4_lengths_Å": [2.037, 2.058, 2.066, 2.072], "ωB97M-V_bond_orders": [0.62, 0.57, 0.59, 0.57]}, {"donor": "amine N of C₁₀H₁₂N₂O₈", "B3LYP-D4_lengths_Å": [2.417, 2.474], "ωB97M-V_bond_orders": [0.39, 0.34]}, {"donor": "OH", "B3LYP-D4_lengths_Å": [1.961], "ωB97M-V_bond_orders": [0.89]}, {"donor": "H₂O", "B3LYP-D4_lengths_Å": [2.303], "ωB97M-V_bond_orders": [0.32]}], "ωB97M-V_charges_e": {"Ta": 1.95, "C₁₀H₁₂N₂O₈": -1.78, "H₂O": 0.2, "OH": -0.38}, "most_positive_proton": {"on": "O", "ωB97M-V_charge_e": 0.441, "B3LYP-D4_bond_length_Å": 0.973}, "ωB97M-V_levels_eV": {"highest filled": -10.527, "lowest empty": -0.099}, "ωB97M-V_dipole_D": 9.77, "ωB97M-V_SMD_solvation_energy_kJ_per_mol": -218.2, "B3LYP-D4_zero_point_energy_kJ_per_mol": 734.1, "symmetry_number": 0.5, "searched": {"relaxations by the learned potential": 1584, "constitutions ranked by DFT": 95, "forms that DFT began to relax": 17}, "other_forms": [{"form": "[Ta(C₁₀H₁₂N₂O₈)(OH)]", "spin": "singlet", "shape": "pentagonal bipyramidal", "donors": {"carboxyl O of C₁₀H₁₂N₂O₈": 4, "amine N of C₁₀H₁₂N₂O₈": 2, "OH": 1}, "free_energy_above_it_with_no_outer_waters_kJ_per_mol": {"ωB97M-V": -12.4, "PBE0-D3(BJ)": -20.0, "r²SCAN-D4": -12.2, "LC-ωPBE-D3(BJ)": -16.6}}], "B3LYP-D4_harmonic_wavenumbers_cm⁻¹": "45 58 70 78 90 98 122 132 146 183 187 201 206 226 230 252 260 269 277 285 293 309 317 329 334 384 394 398 402 412 455 474 478 517 529 537 556 562 566 592 606 642 682 688 725 727 741 744 749 846 883 950 955 958 964 976 981 988 1006 1016 1042 1080 1100 1118 1123 1182 1232 1262 1270 1278 1292 1296 1309 1314 1326 1329 1353 1368 1370 1372 1387 1418 1423 1426 1438 1452 1478 1486 1577 1707 1714 1722 1736 3075 3076 3078 3083 3084 3088 3137 3140 3144 3144 3147 3159 3722 3795 3800", "B3LYP-D4_atoms_Å": "Ta 0.000 0.000 0.000; O -1.127 1.567 0.736; C -1.755 1.652 1.883; O -2.576 2.521 2.135; C -1.401 0.544 2.855; N -0.093 -0.020 2.472; C 0.996 0.868 2.959; C 2.143 0.935 1.978; O 1.818 0.602 0.754; O 3.261 1.312 2.292; C 0.078 -1.402 2.991; C 1.192 -2.095 2.246; N 0.955 -2.083 0.767; C 2.234 -2.320 0.055; C 2.202 -1.667 -1.309; O 1.256 -0.778 -1.453; O 3.013 -1.937 -2.184; C -0.040 -3.123 0.393; C -1.445 -2.587 0.562; O -1.507 -1.279 0.492; O -2.424 -3.300 0.708; H -1.404 0.913 3.891; H -2.176 -0.230 2.763; H 1.351 0.555 3.952; H 0.621 1.897 3.053; H -0.875 -1.933 2.893; H 0.317 -1.374 4.065; H 1.290 -3.135 2.591; H 2.152 -1.603 2.439; H 2.456 -3.394 -0.027; H 3.053 -1.846 0.613; H 0.071 -3.369 -0.674; H 0.109 -4.044 0.975; O 0.717 1.863 -1.147; O -1.176 0.108 -1.566; H 0.028 2.531 -1.303; H 1.446 2.323 -0.695; H -0.841 0.519 -2.377", "forms_compared_with_outer_waters": {"about": "Each is from its own search, and as DFT left it. Their free energies are by ωB97M-V and the learned potential's vibrations, and are unsure by about 10 kJ/mol. ", "forms": [{"form": "[Ta(C₁₀H₁₂N₂O₈)(OH)(H₂O)]", "spin": "singlet", "shape": "square antiprismatic", "donors": {"carboxyl O of C₁₀H₁₂N₂O₈": 4, "amine N of C₁₀H₁₂N₂O₈": 2, "H₂O": 1, "OH": 1}, "free_energy_kJ_per_mol": 0}, {"form": "[Ta(C₁₀H₁₂N₂O₈)(OH)]", "spin": "singlet", "shape": "pentagonal bipyramidal", "donors": {"carboxyl O of C₁₀H₁₂N₂O₈": 4, "amine N of C₁₀H₁₂N₂O₈": 2, "OH": 1}, "free_energy_kJ_per_mol": 43}]}, "its_clusters_with_outer_waters": [{"hydrogen_bonds_given_to_the_outer_waters": 3, "hydrogen_bonds_taken_from_them": 7, "ωB97M-V_charge_on_them_e": -0.06, "B3LYP-D4_bonds_to_the_centre_Å": {"carboxyl O of C₁₀H₁₂N₂O₈": [2.063, 2.066, 2.075, 2.081], "amine N of C₁₀H₁₂N₂O₈": [2.417, 2.478], "OH": [1.965], "H₂O": [2.162]}, "ωB97M-V_chemical_potential_less_that_with_no_outer_waters_kJ_per_mol": -43.1}], "the_first_cluster's_B3LYP-D4_atoms_Å": "Ta 0.000 0.000 0.000; O -1.243 1.421 0.838; C -1.905 1.372 1.954; O -2.805 2.163 2.231; C -1.516 0.233 2.870; N -0.215 -0.325 2.448; C 0.896 0.438 3.074; C 2.100 0.493 2.164; O 1.845 0.243 0.917; O 3.222 0.796 2.565; C -0.126 -1.775 2.779; C 0.946 -2.451 1.958; N 0.741 -2.248 0.487; C 2.013 -2.526 -0.228; C 2.147 -1.633 -1.440; O 1.328 -0.635 -1.471; O 2.996 -1.834 -2.309; C -0.338 -3.138 -0.021; C -1.693 -2.499 0.189; O -1.649 -1.203 0.303; O -2.738 -3.139 0.202; H -1.503 0.563 3.919; H -2.296 -0.533 2.768; H 1.162 0.024 4.057; H 0.584 1.482 3.223; H -1.108 -2.229 2.611; H 0.104 -1.901 3.848; H 0.957 -3.529 2.177; H 1.937 -2.062 2.217; H 2.095 -3.586 -0.509; H 2.860 -2.288 0.428; H -0.224 -3.258 -1.109; H -0.286 -4.133 0.443; O 0.750 1.937 -0.602; O -1.023 0.237 -1.661; H 0.092 2.606 -0.991; H 1.652 2.013 -1.076; H -0.554 0.583 -2.466; O -1.361 -0.867 -5.393; H -0.879 -1.542 -5.893; H -1.704 -1.334 -4.588; O 4.799 1.382 0.271; H 5.297 0.582 0.044; H 4.285 1.139 1.074; O -4.539 -1.634 -1.543; H -4.082 -2.071 -0.800; H -4.317 -0.678 -1.458; O 2.853 0.460 -3.873; H 2.969 -0.415 -3.430; H 3.451 0.461 -4.636; O -3.655 0.996 -1.690; H -2.699 0.758 -1.677; H -3.705 1.820 -1.161; O 0.113 0.980 -4.007; H 1.080 0.800 -4.034; H -0.320 0.305 -4.586; O -1.106 3.391 -4.166; H -0.580 4.030 -4.671; H -0.594 2.544 -4.200; O 3.050 2.201 -1.720; H 3.093 1.597 -2.496; H 3.701 1.861 -1.060; O 1.459 3.704 1.552; H 2.329 3.417 1.865; H 1.220 3.048 0.867; O -3.394 3.383 -0.209; H -3.240 3.067 0.712; H -4.046 4.097 -0.143; O -2.098 -1.948 -3.007; H -1.664 -1.243 -2.475; H -3.019 -1.943 -2.669; O -0.903 3.739 -1.461; H -1.791 3.639 -1.050; H -1.039 3.665 -2.438"}], "run_times": ["a search by a learned potential (OrbMol-v2, with a cheap continuum), with single points by B3LYP-D4 in C-PCM water in PySCF, 2 runs (3 to 14 atoms): 18 to 81 s each on 8 vCPUs (AMD EPYC, Intel Xeon).", "relaxation of the likeliest forms by B3LYP-D4 in C-PCM water, in PySCF (14 atoms): 387 s on 8 vCPUs (AMD EPYC).", "a search by a learned potential (OrbMol-v2, with a cheap continuum), with single points and forces by B3LYP-D4 in C-PCM water in PySCF (20 atoms): 181 s on 8 vCPUs (AMD EPYC).", "relaxation of the likeliest forms by B3LYP-D4 in C-PCM water, in PySCF, 2 runs (3 to 11 atoms): 17 to 43 s each on 4 vCPUs (AMD EPYC, Intel Xeon).", "vibrations by B3LYP-D4 in C-PCM water, in PySCF, 2 runs (3 to 11 atoms): 5 to 230 s each on 4 vCPUs (AMD EPYC, Intel Xeon).", "def2-TZVPD single points in PySCF, in four functionals in SMD water, and in ωB97M-V also in C-PCM and a vacuum, 6 runs (3 to 14 atoms): 11 to 271 s each on 4 vCPUs (AMD EPYC).", "vibrations by B3LYP-D4 in C-PCM water, in PySCF, 2 runs (14 atoms): 143 to 236 s each on 16 vCPUs (AMD EPYC).", "a search for forms with more bound waters by a learned potential (OrbMol-v2, with a cheap continuum), with single points by B3LYP-D4 in C-PCM water in PySCF (17 atoms): 41 s on 8 vCPUs (AMD EPYC).", "a search of outer waters by a learned potential (OrbMol-v2, with a cheap continuum), 12 runs (50 to 74 atoms): 566 to 2,530 s each on 32 vCPUs (AMD EPYC, Intel Xeon).", "relaxation with outer waters by B3LYP-D4 in C-PCM water, in PySCF, 8 runs (50 atoms): 409 to 903 s each on 16 vCPUs (AMD EPYC, Intel Xeon).", "a search of outer waters by a learned potential (OrbMol-v2, with a cheap continuum), with a closed-shell stand-in for the centre, 6 runs (50 to 74 atoms): 758 to 2,584 s each on 32 vCPUs (AMD EPYC, Intel Xeon).", "def2-TZVPD single points in PySCF, in three functionals in SMD water, 4 runs (50 atoms): 920 to 1,145 s each on 16 vCPUs (AMD EPYC).", "vibrations with outer waters by B3LYP-D4 in C-PCM water, in PySCF, 26 runs (50 to 74 atoms): 1,331 to 4,749 s each on 32 vCPUs (AMD EPYC, Intel Xeon).", "a search by a learned potential (OrbMol-v2, with a cheap continuum), with single points by B3LYP-D4 in C-PCM water in PySCF, 4 runs (36 to 44 atoms): 658 to 2,024 s each on 16 vCPUs (AMD EPYC, Intel Xeon).", "relaxation of the likeliest forms by B3LYP-D4 in C-PCM water, in PySCF, 5 runs (36 to 38 atoms): 782 to 1,732 s each on 16 vCPUs (AMD EPYC, Intel Xeon).", "def2-TZVPD single points in PySCF, in four functionals in SMD water, and in ωB97M-V also in C-PCM and a vacuum, 12 runs (35 to 38 atoms): 696 to 1,734 s each on 16 vCPUs (AMD EPYC, Intel Xeon).", "a search by a learned potential (OrbMol-v2, with a cheap continuum), with single points and forces by B3LYP-D4 in C-PCM water in PySCF, 3 runs (36 to 47 atoms): 1,677 to 2,973 s each on 16 vCPUs (AMD EPYC).", "vibrations by B3LYP-D4 in C-PCM water, in PySCF, 5 runs (35 to 38 atoms): 1,099 to 1,972 s each on 32 vCPUs (AMD EPYC).", "relaxation with outer waters by B3LYP-D4 in C-PCM water, in PySCF, 10 runs (71 to 74 atoms): 1,025 to 2,634 s each on 32 vCPUs (AMD EPYC, Intel Xeon).", "def2-TZVPD single points in PySCF, in three functionals in SMD water, 8 runs (71 to 74 atoms): 1,283 to 2,027 s each on 60 vCPUs (AMD EPYC, Intel Xeon)."]}